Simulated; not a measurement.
{"formula": "IrSnP", "space_group": "P2_1/c", "property": "optical response and colour of a metal", "method": {"name": "r²SCAN", "program": "dft", "known_error": "In our tests on 21 metals, its reflectance near 633 nm missed the measured one by 4 percentage points in the median, but by 19 to 28 in copper, TiN and AuAl₂, and in an earlier test by 38 in VN."}, "notes": ["The spectrum is that of independent particles, without local fields or spin–orbit coupling. The free electrons' damping isn't calculated, but taken as 0.1 eV. The transitions between bands are smeared by 0.1 eV, and their lifetimes, which would smooth peaks and dips, are left out.", "A reflectance is a flat surface's at normal incidence, and the colour is that of its mirror reflection in daylight. They and ε are means over polarisations. The film is free-standing and has that mean ε, and the sunlight is AM1.5G. The sphere is far smaller than the wavelength, and a value for a range is a mean over photon energy. The dip is the lowest clear local minimum from 390 to 750 nm, and its place is only rough.", "The lowest plasmon is taken as the first energy at which ε₁ rises through zero with an ε₂ under 2, or under 5 if that zero is sharp. The strongest peak of energy loss can lie far higher. Over 8 eV ε₁ often grazes zero, so the plasmon can be many eV wide, and another zero could have counted. Its energy hasn't been tested against measurement."], "values": {"unscreened_plasma_energy_of_free_electrons_eV": 3.16, "least_unscreened_plasma_energy_over_polarisations_eV": 2.51, "polarisation_of_plasmon_and_onset": "in the direction in which the crystal conducts best", "lowest_plasmon_eV": 18.99, "interband_onset_eV": null, "reflectance_percent": {"450 nm": 40, "550 nm": 36, "633 nm": 37, "650 nm": 39}, "permittivity_at_633_nm": {"ε1": 3.6, "ε2": 9.1}, "dip_in_reflectance": {"wavelength_nm": 580, "reflectance_percent": 35}, "interband_ε2": {"0.5 eV": 66, "0.75 eV": 49, "1 eV": 28, "1.25 eV": 19, "1.5 eV": 15, "2 eV": 8.7, "3 eV": 16, "5 eV": 12}, "colour_CIELAB": {"L*": 66, "a*": 3, "b*": -5, "C*": 6}, "sunlight_absorbed_by_an_opaque_piece_percent": 50, "daylight_through_a_10_nm_film_percent": 41, "width_of_hyperbolic_range_eV": 0.0, "absorption_of_a_small_sphere_in_water_um2_per_um3": {"400 to 700 nm": 11, "700 to 1350 nm": 7.5}, "mean_interband_ε2_from_800_to_2500_nm": 33}, "structure": {"cell": {"a": 6.252, "b": 6.162, "c": 6.329, "beta": 110.45}, "sites": [["Ir", "4e", 0.1956, 0.0274, 0.194], ["Sn", "4e", 0.3509, 0.6254, 0.1278], ["P", "4e", 0.1472, 0.1371, 0.8318]], "relaxed_in": "r²SCAN", "starting_structure": "a calculated one from the Alexandria database"}, "ground_state": {"method": "r²SCAN", "program": "dft", "energy_above_hull_meV_per_atom": 83, "magnetic_order": "none"}, "notes_on_the_results": {"notes": ["The free electrons' plasma energy is 3.16 eV (3.7 along b, 3.2 at 15° from a and 2.5 at 36° from c). The plasmon is given for light polarised in the direction in which the crystal conducts best. That polarisation's ε₁ first rises through zero at 1.98 eV, but with an ε₂ of 9.6 that is too damped to count as a plasmon. The lowest zero that is sharp, or has little loss, is the plasmon at 18.99 eV.", "Up to 8 eV, the mean ε₂ of the transitions between bands has a local peak of 17 at 3.3 eV. For light polarised in the direction in which the crystal conducts best, the ε₂ of the transitions between bands is already over 1 at 0.3 eV, the lowest energy that is looked at, so no onset is given. A clear window, in which it stays under 1 just above the plasmon, is looked for only where the plasmon lies under 5 eV.", "At 633 nm, by axis, ε is −0.53 + 9.8i along b, 3.2 + 7.4i at 26° from c and 8.0 + 10i at 46° from a. Depending on the polarisation, the reflectance runs from 31 to 43%, a contrast of 12 points.", "Between 0.5 and 5 eV, a small sphere of it in water absorbs with its most prominent peak at 1.88 eV, where its cross-section for each volume is 15 μm² per μm³ and ε is −2.4 + 11i for the polarisation that absorbs most. By 5 eV that cross-section has risen further, to 43. The sphere's plasmon needs ε₁ near −3.5 and a small ε₂.", "From 0.54 eV to 1.98 eV, ε₁ is negative for one polarisation and positive for another, and that is the widest of several such stretches. But to count as hyperbolic it has to be larger in size than ε₂ in both, and no such range is 0.05 eV wide. Within that stretch it comes nearest at 1.38 eV, where ε is −8.5 + 21i along b and 5.5 + 14i at 53° from a."]}, "run_times": {"this_property": ["r²SCAN single point with independent-particle optics (12 atoms, 280 k-points, 140-point k-mesh for the optics, 161 bands, k·p interpolation between the k-points): 46 s on 16 vCPUs (AMD EPYC)."]}}